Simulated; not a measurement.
{"film": "amorphous InGaZnO₄", "defect": "one added H", "series": "Added H atoms in amorphous InGaZnO₄, from site to site", "method": "Plane-wave PAW DFT in our DFT code, at the one k-point (¼, ¼, ¼) and at the film's own fixed lattice. r²SCAN found the structures, with the middle of a smooth cutoff at 330 eV in the searches and then at 540 eV. HSE06, DD-PBE0 and HISS are single points at those structures, at 510 eV. DD-PBE0 has 1/ε∞ = 0.276 of exact exchange, by the film's calculated ε∞, and HISS is a double range-separated hybrid. An even number of electrons was relaxed without spin, and then tested for a lower magnetic state in r²SCAN, but in the hybrids only at saddles with a narrow gap. \"HSE06, relaxed\" is no single point, but has each structure converged again in HSE06. At each charge DFT relaxed starting structures about the site, and for a full shell that stayed there a learned potential proposed more. The lowest form at the site was taken, which needn't be the lowest in the cell. Where hops were searched, it then settled, step by step, into any lower minimum that it reaches with its electrons kept, either over less than 0.2 eV or, if that minimum is no hop away, by a way no higher than its lowest hop. Values are for the settled form unless they say otherwise. H was searched throughout one sphere, of radius 3.5 Å about an O, so its forms lie at different places. At +1 it's a hydroxyl. At −1 it was searched as H⁻ on metal, and separately as a hydroxyl beside two electrons that metals trap within 4.2 Å of the H, and a level takes the lower of those in each method unless it says otherwise. That second search mostly began by drawing two metals together as the O between them made way. It had no learned potential, hops or settling, so how fast its form arises is unknown, and charge 0 wasn't started from it. A hop moves an O or H by over 1.5 Å to another site, or changes what an H is bonded to. It keeps any trapped electrons at every minimum and saddle on its way, and in r²SCAN has a barrier back of at least 0.15 eV. Its barrier is r²SCAN's highest saddle over the start, with no zero-point energy or correction for images. Where it has several, those within 0.1 eV of that one were tested too, and some lower ones, as where its prefactor is large. Its rate adds the waiting time over any of them that lengthens the wait by a quarter or more in some method. An untested one may still be the slowest. A rate is along that one way, and counts no time in any minimum but the start. A hop's end may fall further. A single hop may be undone, so these aren't the activation energies of diffusion. Climbing-image nudged elastic bands (NEBs) ran towards the likeliest neighbouring minima. A saddle was sought at each hump, and any that converged was relaxed down both sides, until saddles, or NEBs with no hump, joined the two ends, or a few rounds had run. The lowest hops found are given, with each sort of end in turn. Rates are from harmonic transition-state theory with quantum modes and no thermal expansion, times Skodje and Truhlar's tunnelling factor for a parabolic barrier. A prefactor is one saddle's rate divided by exp(−barrier/kT), so it includes the zero-point energy, which the barrier leaves out. Every method's rate has r²SCAN's prefactor, in which any other mode within 15 cm⁻¹ of zero counts as 15. The modes are the whole cell's, at the lower cutoff. Structures and charges are r²SCAN's. In, Ga and Zn count as bonded to O within 2.65, 2.35 and 2.5 Å, and to H within 2.45, 2.2 and 2.25. A bond to O is broken or made if it passes that by 0.15 Å on both sides. Coordinates are in Å from the O, the vacant site, the H or the middle of two H.", "film's_making": "The film is modelled by 8 cubic, periodic and stoichiometric cells of 168 atoms, with no surface and no hydrogen of their own. A learned potential cooled each from a melt, at 10 K/ps from 1,900 to 700 K, at no pressure. r²SCAN relaxed the cells to zero pressure, though a cube keeps a shear stress of about 1 GPa, and aged them: it put a vacancy (neutral, and +2) or a proton at each O, or a hydride beside each metal atom, relaxed, undid that and relaxed again, and kept any form that was over 0.04 eV lower with no O–O or metal–metal bond. A wider search can still find lower ones. A sputtered or ALD film isn't made so, and its structure may differ.", "known_errors": "At 34 sites r²SCAN's search was repeated with twice the effort and another seed. Of their 50 lowest barriers, 37 stayed within 0.05 eV. The rest moved by a median of 24%, and three several-fold, mostly as the defect began in another form. At the full cutoff and with opposite finite differences, 12 hops' r²SCAN prefactors moved by 0.08 of a decade (root mean square; 20%), but the harmonic approximation itself wasn't tested. Converged again in cells eight times as large, in r²SCAN at the lower cutoff, 61 barriers moved by 0.10 eV (root mean square; 12% of their mean), and most where the defect rearranges the film widely. Nine more had saddles whose filled level lay over r²SCAN's conduction edge or within 0.3 eV of it, and at least four of those ionised. Even with their electrons kept at the defect, the nine fell by 25% on average (17% in HSE06 at those structures), and two by over 75%. At the same structures, 31 r²SCAN barriers differed in VASP by 0.05 eV (root mean square; 6%). Against the RPA at the same structures, 36 barriers of defects with H were on average 12% lower in r²SCAN, and 7 to 8% in HSE06 and DD-PBE0, while HISS's scattered by 12%. For 24 of bare vacancies, the root mean square difference was 5% in HSE06 and DD-PBE0, 10% in r²SCAN and 14% in HISS. ", "lab_check": "We found no measurement of single hops in a film, or of H⁻'s, so only H⁺'s long-range diffusion was tested. For H⁺ in crystalline In₂O₃, HSE06's diffusivity at 450 °C was 6 times the measured one, within our bar of 30 times, but its activation energy was 44% (0.21 eV) too high, which misses our bar of 25%. In amorphous InGaZnO₄, HSE06's diffusivity (a geometric mean of eight cells) was off from four measured ones by a factor of 12 (from the logarithms' root mean square), within the bar of 30, being about 12 times too low at 100 °C and 19 times too high at 400. Its activation energy was 54% (0.44 eV) over the slope through those four, which misses the bar of 25%, and the other methods' were 46 to 68% over. The search was widened after the first comparison, in which HSE06 had a factor of 14 and 61%. The four are from one study, by way of a later paper's figure, of films rich in H whose ratio we took to be 1:1:1, and don't lie on one line: deuterium's slope up to 200 °C is 0.89 eV, and H's from 300 °C is 1.29. In crystalline ZnO, where we set no bar as measured slopes disagree, HSE06's diffusivity at 300 °C was about 85 times two measured ones, which traps may lower. Models of films' anneals and transistors' drift that were built on like calculations have missed their tests against measurements.", "cell": {"atoms": "In24 Ga24 Zn24 O96", "side_Å": 12.92, "film's_density_g/cm³": 5.84}, "site": "cell 8, site 93, an O that was chosen at random, apart from its cell's others", "charges": [{"charge": "+1", "start": {"hydrogen_is": "a hydroxyl", "hydrogen": [{"nearest_O_Å": 0.981, "next_O_Å": 2.0, "between_those_O_Å": 2.93, "nearest_O's_metals": "Ga at 1.90 Å (4 O), In at 2.17 Å (5 O)", "Bader_charge_e": 0.61}]}, "search": "31 relaxations at neighbouring places, 48 NEBs and 52 saddles", "hops": [{"hop": "the proton moves to another O", "saddles_on_the_way": 2, "H_moves_Å": [2.68], "film's_change": {"furthest_move": "Ga by 0.83 Å", "move_over_0.5_Å": "1 Ga and 1 O", "bonds_broken": "1 Ga–O", "bonds_made": "1 Ga–O"}, "saddle": {"its_unstable_mode_moves_most": "H", "hydrogen": [{"nearest_O_Å": 1.164, "next_O_Å": 1.3, "between_those_O_Å": 2.46, "nearest_O's_metals": "Ga at 1.85 Å (4 O), In at 2.15 Å (5 O)", "Bader_charge_e": 0.61}], "atoms_within_3.5_Å_of_the_moving_H_xyz": "H 0.00 0.00 0.00; O 0.06 1.08 0.44; O -0.05 -1.19 -0.52; Ga -0.70 0.79 2.10; Ga 0.10 -0.64 -2.27; In 2.07 -1.72 -0.32; O 1.48 -1.50 1.72; In -0.19 2.55 -1.11; O -1.34 -0.94 2.29; O 2.04 -0.26 -1.92; O -0.61 1.02 -2.82; Ga -0.16 -2.28 2.08; O -2.26 2.30 -0.99; Ga 2.82 1.36 -1.41", "imaginary_wavenumber_cm⁻¹": 550}, "end": {"hydrogen_is": "a hydroxyl", "hydrogen": [{"nearest_O_Å": 0.995, "next_O_Å": 1.78, "between_those_O_Å": 2.74, "nearest_O's_metals": "Ga at 1.88 Å (4 O), In at 2.31 Å (5 O)", "Bader_charge_e": 0.61}]}, "end_over_the_start_eV": {"r²SCAN": 0.34, "HSE06": 0.29, "DD-PBE0": 0.29, "HISS": 0.25, "HSE06, relaxed": 0.29}, "barrier_eV": {"r²SCAN": 0.53, "HSE06": 0.5, "DD-PBE0": 0.5, "HISS": 0.51, "HSE06, relaxed": 0.5}, "barrier's_range_across_methods": {"eV": 0.03, "percent_of_their_mean": 7}, "zero-point_change_eV": -0.08, "other_saddles_that_slow_it": [{"over_r²SCAN's_highest_eV": {"r²SCAN": -0.03, "HSE06": -0.02, "DD-PBE0": -0.02, "HISS": -0.02}, "imaginary_wavenumber_cm⁻¹": 55, "zero-point_change_eV": 0.0, "prefactor_THz": {"100 °C": 1.7, "250 °C": 1.6, "400 °C": 1.6}}], "rates": {"100 °C": {"prefactor_THz": 22.0, "log10_of_the_rate_per_second": {"r²SCAN": 5.3, "HSE06": 5.7, "DD-PBE0": 5.6, "HISS": 5.5, "HSE06, relaxed": 5.7}, "range_in_decades": 0.3, "H's_rate_over_D's": 1.4}, "250 °C": {"prefactor_THz": 9.8, "log10_of_the_rate_per_second": {"r²SCAN": 7.2, "HSE06": 7.5, "DD-PBE0": 7.5, "HISS": 7.4, "HSE06, relaxed": 7.5}, "range_in_decades": 0.3, "H's_rate_over_D's": 1.4}, "400 °C": {"prefactor_THz": 6.2, "log10_of_the_rate_per_second": {"r²SCAN": 8.3, "HSE06": 8.5, "DD-PBE0": 8.4, "HISS": 8.4, "HSE06, relaxed": 8.5}, "range_in_decades": 0.2, "H's_rate_over_D's": 1.3}}, "notes": ["Its rates, and H's over D's (in r²SCAN), count the other saddle given too, while the barrier and the prefactor beside them are those of r²SCAN's highest alone. A height over it is from single points at both saddles, as the search left them, with spin tested only at a narrow gap. Relaxed HSE06 takes HSE06's."]}, {"hop": "the proton moves to another O", "saddles_on_the_way": 1, "H_moves_Å": [2.04], "film's_change": {"furthest_move": "O by 0.27 Å"}, "saddle": {"its_unstable_mode_moves_most": "H", "hydrogen": [{"nearest_O_Å": 1.239, "next_O_Å": 1.29, "between_those_O_Å": 2.5, "nearest_O's_metals": "Ga at 1.96 Å (4 O), Zn at 2.07 Å (4 O), In at 2.27 Å (6 O)", "Bader_charge_e": 0.61}], "atoms_within_3.5_Å_of_the_moving_H_xyz": "H 0.00 0.00 0.00; O 0.35 -1.09 0.48; O -0.66 1.05 -0.34; Ga -1.75 0.83 1.14; Ga -1.32 -2.10 0.25; In 1.21 -2.02 -1.40; O 0.84 -0.31 -2.61; O -2.38 -0.92 1.10; O -1.04 -2.07 -1.64; O -0.83 1.37 2.62; Zn 1.29 -1.67 2.23; O 2.41 1.84 -0.78; Zn 3.14 0.53 0.44; Ga 1.79 1.25 -2.39; O 2.93 -1.35 -0.38; In -1.09 2.44 -1.96; Ga -0.94 -0.83 -3.12", "imaginary_wavenumber_cm⁻¹": 1239}, "end": {"hydrogen_is": "a hydroxyl", "hydrogen": [{"nearest_O_Å": 0.984, "next_O_Å": 2.06, "between_those_O_Å": 2.98, "nearest_O's_metals": "Ga at 2.01 Å (4 O), Zn at 2.05 Å (4 O), In at 2.33 Å (6 O)", "Bader_charge_e": 0.6}]}, "end_over_the_start_eV": {"r²SCAN": 0.49, "HSE06": 0.51, "DD-PBE0": 0.52, "HISS": 0.55, "HSE06, relaxed": 0.51}, "barrier_eV": {"r²SCAN": 0.8, "HSE06": 0.88, "DD-PBE0": 0.91, "HISS": 1.05, "HSE06, relaxed": 0.87}, "barrier's_range_across_methods": {"eV": 0.25, "percent_of_their_mean": 27}, "zero-point_change_eV": -0.16, "rates": {"100 °C": {"prefactor_THz": 2300.0, "log10_of_the_rate_per_second": {"r²SCAN": 4.6, "HSE06": 3.5, "DD-PBE0": 3.0, "HISS": 1.2, "HSE06, relaxed": 3.6}, "range_in_decades": 3.3, "H's_rate_over_D's": 5.9}, "250 °C": {"prefactor_THz": 430.0, "log10_of_the_rate_per_second": {"r²SCAN": 6.9, "HSE06": 6.2, "DD-PBE0": 5.9, "HISS": 4.6, "HSE06, relaxed": 6.2}, "range_in_decades": 2.4, "H's_rate_over_D's": 3.4}, "400 °C": {"prefactor_THz": 190.0, "log10_of_the_rate_per_second": {"r²SCAN": 8.3, "HSE06": 7.7, "DD-PBE0": 7.5, "HISS": 6.5, "HSE06, relaxed": 7.8}, "range_in_decades": 1.8, "H's_rate_over_D's": 2.6}}}, {"hop": "the proton moves to another O", "saddles_on_the_way": 3, "at_the_highest": "a rearrangement on the way", "H_moves_Å": [5.35], "film's_change": {"furthest_move": "O by 1.35 Å", "move_over_0.5_Å": "1 O, 1 In and 2 Zn", "bonds_broken": "2 In–O and 1 Zn–O", "bonds_made": "1 In–O"}, "saddle": {"its_unstable_mode_moves_most": "In", "hydrogen": [{"nearest_O_Å": 1.019, "next_O_Å": 1.57, "between_those_O_Å": 2.57, "nearest_O's_metals": "Zn at 1.96 Å (4 O), In at 2.16 Å (6 O), In at 2.25 Å (6 O)", "Bader_charge_e": 0.63}], "moving_O's_metals": "Ga at 1.85 Å (4 O), In at 2.17 Å (4 O), In at 2.55 Å (6 O)", "atoms_within_3.5_Å_of_the_moving_O_xyz": "O 0.00 0.00 0.00; Ga -0.40 1.18 -1.37; In -1.60 -0.78 1.24; In 0.11 -2.04 -1.53; Zn 0.17 2.17 1.34; O -0.65 2.69 -0.27; O -1.75 -2.12 -0.52; H 2.41 -0.31 -1.51; O -0.12 -0.54 -2.95; O -2.18 0.98 -1.90; O -0.45 -2.05 2.27; O 2.17 -1.22 -1.91; Ga 2.99 0.62 1.04; O 1.97 1.87 1.85; O 2.83 -1.25 1.17; Zn 1.36 -2.42 1.80; O 3.12 0.93 -0.86; O 1.32 -3.16 -0.17; O 0.52 2.05 -2.75", "imaginary_wavenumber_cm⁻¹": 86}, "end": {"hydrogen_is": "a hydroxyl", "hydrogen": [{"nearest_O_Å": 1.037, "next_O_Å": 1.46, "between_those_O_Å": 2.5, "nearest_O's_metals": "Zn at 1.96 Å (4 O), In at 2.19 Å (5 O), In at 2.19 Å (6 O)", "Bader_charge_e": 0.63}]}, "end_over_the_start_eV": {"r²SCAN": 0.67, "HSE06": 0.61, "DD-PBE0": 0.59, "HISS": 0.51, "HSE06, relaxed": 0.61}, "barrier_eV": {"r²SCAN": 0.89, "HSE06": 0.84, "DD-PBE0": 0.82, "HISS": 0.73, "HSE06, relaxed": 0.84}, "barrier's_range_across_methods": {"eV": 0.16, "percent_of_their_mean": 19}, "zero-point_change_eV": 0.02, "rates": {"100 °C": {"prefactor_THz": 1.1, "log10_of_the_rate_per_second": {"r²SCAN": 0.1, "HSE06": 0.7, "DD-PBE0": 0.9, "HISS": 2.2, "HSE06, relaxed": 0.6}, "range_in_decades": 2.1, "H's_rate_over_D's": 1.2}, "250 °C": {"prefactor_THz": 1.1, "log10_of_the_rate_per_second": {"r²SCAN": 3.5, "HSE06": 4.0, "DD-PBE0": 4.1, "HISS": 5.0, "HSE06, relaxed": 3.9}, "range_in_decades": 1.5, "H's_rate_over_D's": 1.2}, "400 °C": {"prefactor_THz": 1.1, "log10_of_the_rate_per_second": {"r²SCAN": 5.4, "HSE06": 5.8, "DD-PBE0": 5.9, "HISS": 6.6, "HSE06, relaxed": 5.7}, "range_in_decades": 1.2, "H's_rate_over_D's": 1.2}}}]}, {"charge": "−1", "start": {"hydrogen_is": "H on metal", "hydrogen": [{"nearest_O_Å": 2.466, "its_metals": "Ga at 1.76 Å (4 O), In at 1.97 Å (5 O)", "Bader_charge_e": -0.49}]}, "search": "22 relaxations at neighbouring places, 14 NEBs and 21 saddles", "ionising": "It can give electrons to the conduction band, as it becomes a hydroxyl. In r²SCAN the lowest such way found has its top 1.10 eV over the start. That is only an upper bound, and has no rate, since the band lies well over its true edge at this k-point.", "hops": [{"hop": "H moves among the metals", "saddles_on_the_way": 1, "H_moves_Å": [2.43], "film's_change": {"furthest_move": "O by 1.51 Å", "move_over_0.5_Å": "2 O", "bonds_broken": "1 In–O and 1 Ga–O", "bonds_made": "1 Ga–O and 1 Zn–O"}, "saddle": {"its_unstable_mode_moves_most": "H", "hydrogen": [{"nearest_O_Å": 2.138, "its_metals": "In at 1.80 Å (5 O), In at 2.10 Å (6 O)", "Bader_charge_e": -0.44}], "atoms_within_3.5_Å_of_the_moving_H_xyz": "H 0.00 0.00 0.00; In -0.48 1.73 0.03; In 1.49 -0.28 1.45; O 1.21 -1.75 -0.20; O -2.29 0.72 0.52; O 1.57 1.83 0.88; In 0.76 -1.27 -2.18; O -1.13 1.37 -2.09; O -0.20 0.23 2.88; In -2.63 -0.07 -1.51; O 2.49 0.06 -1.85; O -1.37 -1.73 -2.46; Ga -2.09 0.08 2.62; Ga 0.68 -3.30 0.61", "imaginary_wavenumber_cm⁻¹": 77}, "end": {"hydrogen_is": "H on metal", "hydrogen": [{"nearest_O_Å": 2.343, "its_metals": "In at 1.85 Å (5 O), In at 1.89 Å (5 O)", "Bader_charge_e": -0.45}]}, "end_over_the_start_eV": {"r²SCAN": 0.69, "HSE06": 0.65, "DD-PBE0": 0.65, "HISS": 0.66}, "barrier_eV": {"r²SCAN": 0.88, "HSE06": 0.85, "DD-PBE0": 0.85, "HISS": 0.91, "HSE06, relaxed": 0.85}, "barrier's_range_across_methods": {"eV": 0.06, "percent_of_their_mean": 7}, "zero-point_change_eV": -0.02, "rates": {"100 °C": {"prefactor_THz": 21.0, "log10_of_the_rate_per_second": {"r²SCAN": 1.5, "HSE06": 1.8, "DD-PBE0": 1.8, "HISS": 1.1, "HSE06, relaxed": 1.8}, "range_in_decades": 0.8, "H's_rate_over_D's": 1.0}, "250 °C": {"prefactor_THz": 22.0, "log10_of_the_rate_per_second": {"r²SCAN": 4.9, "HSE06": 5.1, "DD-PBE0": 5.1, "HISS": 4.6, "HSE06, relaxed": 5.2}, "range_in_decades": 0.6, "H's_rate_over_D's": 1.0}, "400 °C": {"prefactor_THz": 22.0, "log10_of_the_rate_per_second": {"r²SCAN": 6.8, "HSE06": 7.0, "DD-PBE0": 7.0, "HISS": 6.6, "HSE06, relaxed": 7.0}, "range_in_decades": 0.4, "H's_rate_over_D's": 1.0}}, "notes": ["At the end, relaxing in HSE06 led to another structure, with a move of 0.6 Å, so that has no value."]}, {"hop": "from H on metal to a hydroxyl", "saddles_on_the_way": 1, "H_moves_Å": [2.08], "film's_change": {"furthest_move": "O by 1.26 Å", "move_over_0.5_Å": "4 O and 1 Ga", "bonds_broken": "1 In–O and 1 Ga–O", "bonds_made": "2 Ga–O and 1 Zn–O"}, "saddle": {"its_unstable_mode_moves_most": "H", "hydrogen": [{"nearest_O_Å": 1.473, "its_metals": "In at 1.83 Å (5 O)", "Bader_charge_e": -0.06}], "atoms_within_3.5_Å_of_the_moving_H_xyz": "H 0.00 0.00 0.00; O -0.71 -0.15 1.28; In 1.51 -0.65 -0.81; In -0.54 1.21 -2.09; Zn -0.16 -2.10 1.33; Ga -2.49 -0.51 0.75; O 1.48 1.55 -1.92; O -2.34 0.33 -1.80; O -0.70 2.85 -0.46; O -1.93 -2.24 0.43; In -0.17 1.22 2.80; O 1.31 2.26 1.69; O 1.04 -2.99 0.08; O 0.73 -1.97 -2.38; O 2.68 -1.22 1.21; Ga 1.01 3.23 0.14; O -3.23 1.21 0.52"}, "end": {"hydrogen_is": "a hydroxyl", "hydrogen": [{"nearest_O_Å": 0.987, "next_O_Å": 2.79, "between_those_O_Å": 3.11, "nearest_O's_metals": "Ga at 1.99 Å (5 O), Zn at 2.15 Å (4 O), In at 2.20 Å (5 O)", "Bader_charge_e": 0.5}], "trapped_electrons": {"of_the_highest_filled_level": "In with 5 O has 19% (and gains 0.76 e), In with 5 O has 6% (and gains 0.17 e)", "closest_of_those_metals": "In–In at 2.94 Å, against 3.29 in the perfect film"}}, "end_over_the_start_eV": {"r²SCAN": 0.55, "HSE06": 0.38, "DD-PBE0": 0.41, "HISS": 0.51, "HSE06, relaxed": 0.37}, "barrier_eV": {"r²SCAN": 1.16, "HSE06": 1.03, "DD-PBE0": 1.04, "HISS": 1.08, "HSE06, relaxed": 1.03}, "barrier's_range_across_methods": {"eV": 0.13, "percent_of_their_mean": 12}, "notes": ["At the end, in r²SCAN, the highest filled level lies over the conduction edge or within 0.3 eV of it, so in a larger cell the band may take its electrons.", "It has no rates, as the start or the saddle has another imaginary mode, or the saddle none."]}]}], "note_on_the_runs": "A run of rough relaxations has up to four, with the time of all and the steps of the longest.", "run_times": ["rough r²SCAN relaxations of a search, in our DFT code, 14 runs (169 atoms): 244 to 569 s each on 8 vCPUs (AMD EPYC).", "rough r²SCAN bands, with their saddles and descents, in our DFT code, 62 runs (169 atoms): 102 to 2,385 s each on 8 vCPUs (AMD EPYC, Intel Xeon).", "r²SCAN saddle search and single point, in our DFT code, 6 runs (169 atoms): 307 to 357 s each on 8 vCPUs (AMD EPYC).", "single points in HSE06, DD-PBE0, HISS, with the search for lower states, in our DFT code, 10 runs (169 atoms): 37 to 62 s each on one H200.", "HSE06 saddle search and single point, in our DFT code, 5 runs (169 atoms): 26 to 43 s each on one H200.", "r²SCAN relaxation and single point, in our DFT code, 5 runs (169 atoms): 255 to 411 s each on 8 vCPUs (AMD EPYC).", "HSE06 relaxation and single point, in our DFT code, 5 runs (169 atoms): 21 to 28 s each on one H200.", "the whole cell's rough r²SCAN force constants, by finite differences, in our DFT code, 6 runs (169 atoms): 180 to 228 s each on one H200.", "the whole cell's rough r²SCAN force constants, by finite differences, in our DFT code, 3 runs (169 atoms): 191 to 216 s each on one H100.", "single points in r²SCAN, HSE06, DD-PBE0, HISS, with the search for lower states, in our DFT code, 4 runs (169 atoms): 44 to 53 s each on one H100."]}